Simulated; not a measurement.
{"formula": "TiCoCuZn", "space_group": "F-43m", "property": "magnetic ground state among collinear orders", "method": {"name": "r²SCAN", "program": "dft", "known_error": "On metals of V to Ni other than oxides and halides in our tests, it told rightly whether a magnet has a net moment or is an antiferromagnet in 82 of 96, made strong magnets' net moments 14% too large on average, and gave moments to 13 of 22 that have no magnetic order. Its competing phases and elements may have used any of our builds. Put on one zero, their energies agreed within 0.13 meV per atom in nine of ten, but about one magnetic run in fifty ended in another state."}, "notes": ["The moments are spins alone, and a site's is that within a sphere whose radius is about 0.4 of its atom's shortest bond.", "r²SCAN puts the magnetic metals Cr, Fe and Co too low in energy beside many of their compounds, so one that has been made can seem unstable, most of all where that element is among its competing phases.", "Plain r²SCAN's moments in the antiferromagnetic metals that we tested were about right where the measured ones are large, but 1 to 2 μB too high where those are about 2 μB or less. Plain r²SCAN also gives moments, small or large, to many metals that have no magnetic order."], "caution": "Some of these results are doubtful; see the notes after them.", "structure": {"cell": {"a": 5.904}, "sites": [["Ti", "4a", 0, 0, 0], ["Co", "4c", 0.25, 0.25, 0.25], ["Cu", "4d", 0.75, 0.75, 0.75], ["Zn", "4b", 0.5, 0.5, 0.5]], "relaxed_in": "r²SCAN", "starting_structure": "a calculated one from the Open Quantum Materials Database"}, "values": {"magnetic_order": "antiferromagnetic", "kind_of_order_is_decided_in_this_method": true, "net_moment_μB_per_formula_unit": 0.0, "site_moments_μB": {"Co": [1.59, -1.59]}, "list_of_orders": [{"order": "the ground state's order (spins opposed in 2/3 of the Co–Co pairs at 4.18 Å and none at 5.90 Å)", "energy_meV_per_magnetic_atom": -56}, {"order": "spins opposed in 2/3 of the Co–Co pairs at 4.18 Å and 1/3 at 5.90 Å", "energy_meV_per_magnetic_atom": -47}, {"order": "spins opposed in half of the Co–Co pairs at 4.18 Å and all at 5.90 Å", "energy_meV_per_magnetic_atom": -16.2}, {"order": "parallel spins", "energy_meV_per_magnetic_atom": 0}]}, "ground_state": {"method": "r²SCAN", "program": "dft", "energy_above_hull_meV_per_atom": 49}, "notes_on_the_results": {"notes": ["By their coarse meshes of k-points, the list's energies can be several meV off.", "Spins are opposed in 2/3 of the Co–Co pairs at 4.18 Å and in none at 5.90 Å. The spins form alternating (100) layers, 3.0 Å apart.", "This is the lowest state found from five collinear starts. The list's distances and energies, per Co, are from rougher runs with fewer k-points, on the structure relaxed from parallel spins. With the full k-points, and relaxed only where that promised a gain, this state lies 53 meV per Co below parallel spins. Relaxing this order promised next to no gain, so its structure is the one to which the parallel start relaxed. The list leaves out the state without moments, which lies at +265."]}}